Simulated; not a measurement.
{"formula": "Ba2MgGa4Al3", "space_group": "P-4m2", "property": "relaxed structure and formation energy", "method": {"name": "r²SCAN", "program": "dft", "known_error": "On alloys and other crystals with few anions or none in our tests, it missed measured formation enthalpies by 0.05 eV per atom and volumes by 1.5% on average. Its competing phases and elements may have used any of our builds. Put on one zero, their energies agreed within 0.13 meV per atom in nine of ten, but about one magnetic run in fifty ended in another state."}, "notes": ["A learned potential took the relaxation's first steps, and DFT finished it. No distortion of lower symmetry was looked for, except any that an order of spins or orbitals brings, so the crystal may be unstable against one.", "The hull is built from a list of measured and predicted phases of these elements, in the same method. Most of those were relaxed by a learned potential and then loosely by DFT, which in a few left the potential's cell as it was.", "The states at the Fermi level are averaged over about 0.1 eV.", "A label such as Ga1 counts that element's sites, in the structure's order.", "The formation energy is relative to bcc Ba, hcp Mg, α-Ga and fcc Al.", "Our list of phases has no other structure of this formula, so none was compared."], "structure": {"cell": {"a": 4.573, "c": 11.166}, "sites": [["Ba", "2g", 0, 0.5, 0.2588], ["Mg", "1a", 0, 0, 0], ["Ga", "1c", 0.5, 0.5, 0.5], ["Ga", "1d", 0, 0, 0.5], ["Ga", "2g", 0, 0.5, 0.8629], ["Al", "1b", 0.5, 0.5, 0], ["Al", "2g", 0, 0.5, 0.6259]], "relaxed_in": "r²SCAN", "before_relaxation": {"source": "a calculated one from the Alexandria database", "space_group": "P-4m2", "cell": {"a": 4.624, "c": 11.124}, "sites": [["Ba", "2g", 0, 0.5, 0.2584], ["Mg", "1a", 0, 0, 0], ["Ga", "1c", 0.5, 0.5, 0.5], ["Ga", "1d", 0, 0, 0.5], ["Ga", "2g", 0, 0.5, 0.8633], ["Al", "1b", 0.5, 0.5, 0], ["Al", "2g", 0, 0.5, 0.6257]]}}, "values": {"formation_energy_eV_per_atom": -0.419, "energy_above_hull_meV_per_atom": 12, "cohesive_energy_eV_per_atom": 3.21, "band_gap_eV": 0.0, "states_at_fermi_level_per_eV_per_atom": 0.31, "unenhanced_sommerfeld_coefficient_mJ_per_K2_per_mol_of_atoms": 0.74, "density_g_per_cm3": 4.68, "volume_Å3_per_atom": 23.35, "magnetic_order": "none", "dimensions_of_bonding": 3, "is_polar": false, "nearest_neighbours_Å": {"Ga–Al": 2.65, "Mg–Ga": 2.75, "Ba–Al": 3.48}, "neighbours": {"Ba": "6 Al (4 at 3.48 and 2 at 3.68 Å), 8 Ga (4 at 3.51 and 4 at 3.53 Å) and 2 Mg at 3.68 Å", "Mg": "4 Ga at 2.75 Å, 4 Al at 3.23 Å and 4 Ba at 3.68 Å [distorted cuboctahedron]", "Ga1 and Ga2": "4 Al at 2.68 Å, 4 Ga at 3.23 Å and 4 Ba at 3.53 Å [distorted cuboctahedron]", "Ga3": "3 Al (1 at 2.65 and 2 at 2.75 Å), 2 Mg at 2.75 Å and 4 Ba at 3.51 Å", "Al1": "4 Ga at 2.75 Å, 4 Mg at 3.23 Å and 4 Ba at 3.68 Å [distorted cuboctahedron]", "Al2": "5 Ga (1 at 2.65 and 4 at 2.68 Å) and 4 Ba at 3.48 Å"}, "lowest_mixture_of_other_formulas": [{"formula": "BaGa2Al2", "space_group": "I4/mmm", "share_of_atoms": 0.5, "formation_energy_eV_per_atom": -0.438, "structure_is_from": "the Materials Project"}, {"formula": "BaMgGa2Al", "space_group": "I-4m2", "share_of_atoms": 0.5, "formation_energy_eV_per_atom": -0.425, "structure_is_from": "Alexandria"}], "energy_above_that_mixture_meV_per_atom": 12}, "notes_on_the_results": {"notes": ["No moments survive from a start with parallel spins."]}, "run_times": {"relaxation_and_ground_state": ["The learned potential PET-MAD, first guess at the structure, which DFT may not use (10 atoms): 18 s on 4 vCPUs (AMD EPYC).", "r²SCAN single point, 4 runs (10 atoms): from 10 s (128 k-points, light settings) to 19 s (384 k-points) on 4 vCPUs (AMD EPYC), summing to 59 s.", "r²SCAN relaxation, 2 runs (10 atoms): 9 s (192 k-points, 6 steps) and 11 s (384 k-points, 4 steps) on 16 vCPUs (AMD EPYC).", "r²SCAN single point with band energies (10 atoms, 196 k-points, bands at 111 k-points): 10 s on 16 vCPUs (AMD EPYC).", "Together these used 13 vCPU-minutes."]}}